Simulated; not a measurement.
{"formula": "Lu(TeO3)F", "space_group": "P2_1/m", "property": "spin–orbit splittings at the band edges", "method": {"name": "r²SCAN with spin–orbit coupling", "program": "dft", "known_error": "In our tests on 11 semiconductors with no atom heavier than tellurium, r²SCAN's split-off energies were typically 5% under the measured ones (in Carrier and Wei, arXiv:cond-mat/0403409), while its gaps are usually too narrow, and its spin splittings have had only one test against measurement (Sakano et al., arXiv:1205.3005)."}, "notes": ["The bands, and so the gap, were made self-consistent with spin–orbit coupling, with no atom moved.", "The crystal has an inversion, which with time reversal keeps every level twofold, so no band's spins are split.", "r²SCAN puts lutetium's filled 4f level too high, so it may form the valence top here or mix into it, where a real crystal's doesn't.", "Coordinates of k are in the reciprocal axes of the conventional cell.", "The remaining notes are on the crystal's structure and ground state.", "The gap in r²SCAN is typically 20 to 30% too narrow, by our tests."], "values": {"r²SCAN_gap_without_the_coupling_eV": 3.55, "r²SCAN_gap_with_the_coupling_eV": 3.52, "valence_top_at": "near k = (0.5, 0.31, −0.06)", "conduction_bottom_at": "zone-boundary point k = (0.5, 0, −0.5)", "valence_spin_splitting_meV": 0, "valence_spin_splitting_coefficient_α_eV_Å": 0, "conduction_spin_splitting_meV": 0, "conduction_spin_splitting_coefficient_α_eV_Å": 0}, "structure": {"cell": {"a": 4.324, "b": 6.961, "c": 6.717, "beta": 92.51}, "sites": [["Lu", "2e", 0.0379, 0.25, 0.1181], ["Te", "2e", 0.7915, 0.25, 0.6449], ["O", "2e", 0.0777, 0.25, 0.4495], ["O", "4f", 0.038, 0.5666, 0.1767], ["F", "2e", 0.5353, 0.25, 0.1192]], "relaxed_in": "r²SCAN", "starting_structure": "a calculated one, made by putting other elements into a structure from the Materials Project or the Crystallography Open Database and relaxing it with the learned potential PET-OMat"}, "ground_state": {"method": "r²SCAN", "program": "dft", "energy_above_hull_meV_per_atom": 18, "magnetic_order": "none"}, "notes_on_the_results": {"notes": ["Without the coupling, neither edge is a threefold level that lies clear of the other bands, so no split-off energy is given."]}, "run_times": {"this_property": ["r²SCAN+SOC single point with band energies (12 atoms, 48 k-points, with a search for the band edges over many further k-points): 12 s on 16 vCPUs (Intel Xeon)."]}}